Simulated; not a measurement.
{"formula": "GaZr2Te4", "space_group": "C2/m", "property": "plasma frequency and Fermi velocity", "method": {"name": "r²SCAN+rVV10", "program": "The DFT code and BoltzTraP2 26.3.1", "known_error": "In our tests on 28 metals, its plasma frequencies missed the measured ones by 13% in the median and were mostly too high, most of all in the magnets Fe and FeSn, at 1.7 and 2.6 times the measured."}, "notes": ["BoltzTraP2 interpolated the bands from 296 irreducible k-points. The sums over the Fermi surface are at 300 K, without spin–orbit coupling. The plasma frequency is Drude's, unscreened. All electrons are taken to have one mean free path λ, which isn't calculated. Correlations that make electrons heavier are left out."], "values": {"plasma_frequency_eV": 2.83, "rms_fermi_velocity_1e5_m_per_s": 4.93, "resistivity_times_mean_free_path_1e-16_ohm_m2": 31.0, "lowest_plasma_frequency_eV": 1.91, "highest_plasma_frequency_eV": 3.26, "resistivity_times_mean_free_path_along_best_axis_1e-16_ohm_m2": 23.2, "resistivity_times_mean_free_path_along_worst_axis_1e-16_ohm_m2": 64.8}, "structure": {"cell": {"a": 16.99, "b": 3.985, "c": 6.904, "beta": 113.48}, "sites": [["Ga", "2a", 0, 0, 0], ["Zr", "4i", 0.2533, 0, 0.26], ["Te", "4i", 0.1326, 0, 0.4673], ["Te", "4i", 0.3631, 0, 0.0273]], "relaxed_in": "r²SCAN+rVV10", "starting_structure": "a calculated one from the Alexandria database"}, "ground_state": {"method": "r²SCAN+rVV10", "program": "dft", "energy_above_hull_meV_per_atom": 108, "magnetic_order": "none"}, "notes_on_the_results": {"notes": ["The plasma frequency is 3.26 eV along b, 3.12 along c and 1.91 normal to the bc plane, with a root mean square of 2.83. On their own k-mesh, these sums have 0.39 states per eV and atom at the Fermi level.", "The resistivity times λ is 23.2 × 10⁻¹⁶ Ω m² along b, 26.0 at 3° from c and 64.8 at 3° from the normal to the bc plane, with a harmonic mean of 31.0."]}, "run_times": {"this_property": ["r²SCAN+rVV10 single point with band energies, 3 runs (7 atoms, 240 k-points): from 8 s (bands at 112 k-points) to 15 s (bands at 320 k-points) on 16 vCPUs, summing to 33 s.", "BoltzTraP2, band interpolation and Boltzmann transport, 2 runs (7 atoms, 4 bands): 2 s (296 irreducible k-points) and 3 s (112 irreducible k-points) on 4 vCPUs (Intel Xeon).", "Together these used 9.1 vCPU-minutes."]}}